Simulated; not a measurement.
{"defect": "a dangling bond on Si, backed by three Si (a centre of the Pb family)", "passivant": "B in place of the Si", "place": "0.9 Å into the Si from interface 1, Si(001) under Si₄O₅N₂", "stack": "Si₄O₅N₂ on Si(001)", "series": ["one dangling bond's passivants (at H119, a dangling bond on Si, backed by three Si (a centre of the Pb family)) in a stack of Si₄O₅N₂ on Si(001), by the passivant", "B in place of the Si on the dangling bonds in a stack of Si₄O₅N₂ on Si(001)"], "model": "The clean cell has 236 atoms and is 11.5 × 11.5 Å in the plane. It repeats 18 Å of Si and 11 Å of amorphous Si₄O₅N₂, with no vacuum. In the plane the Si has r²SCAN's lattice constant (a = 5.444 Å). The film is one small, fully bonded network of about 2.4 g/cm³, which stands in for the glass. The channel's atoms with one, two and three bonds to O or N number 4, 4 and 1 at interface 1, and 4, 5 and 3 at interface 2. The cell is one of 48 networks that were annealed by switching bonds under a model of springs, with six H atoms on chosen sorts of site. The learned potential PET-MAD relaxed the lowest, and r²SCAN chose among eight for a low energy, a clean gap, a small field in the channel and a usual density. The cell was aged until 47 anneals and pushes with PET-MAD proposed nothing that r²SCAN put 0.01 eV lower. r²SCAN then relaxed its atoms and its period. A real interface has many local structures, and this is only one.", "method": "Plane-wave PAW DFT in our DFT code, with waves that fade out about a cutoff of 510 eV and end at 561, the one k-point (¼, ¼, ¼) and 0.01 eV of Gaussian smearing. The meta-GGA r²SCAN and the screened hybrid HSE06 each relaxed all the atoms, at a fixed lattice. The learned potential PET-MAD, which knows no charge, relaxed 10 starts of the bare defect and 15 with the passivant, and proposed their forms. Rough neutral single points, and then the relaxed states' orbitals, suggested which charges could be stable with the Fermi level between about -1.6 and 2.7 eV on HSE06's scale below. No charge past ±4 was tried, nor past ±2 in a cell that differs from the clean one only by an O atom or an added H. r²SCAN relaxed the likeliest forms, and any that were built by rule, with the charge +1, 0 or −1 when bare and +2, +1, 0, −1 or −2 with the passivant. HSE06 relaxed the lowest of them, and further starts. Each charge's lowest state was then solved again with a free spin and a search for lower electronic states. A charge counts only if it stays at the defect, and its periodic images are removed by this study's own solution of Komsa and Pasquarello's model for layered dielectrics. The single points are only of the charges that HSE06 holds. So small a cell can't show a shallow level. A layer's band edges are calculated apart, in the same functional on a k-mesh, and lined up by the potential at its inner atoms. They are the bulk material's, and lack a thin layer's confinement, though a monolayer's are those of the lone sheet. A crystal's have r²SCAN's shift from spin–orbit coupling, which nothing else has, and a glass's lie in the tails of its bands. No energy has vibrations or temperature.", "known_errors": "Against 10 measured activation energies of H₂'s reaction with dangling bonds and of the H's loss, with zero-point terms, HSE06 was 0.35 eV off on average (16% of their size). That missed our marks, but beat predicting no change between like cases. The others' mean misses were: HISS 0.36 eV (17%), r²SCAN 0.39 eV (18%). At the Si and Ge of a channel, its barriers counted from H₂ in the gas were on average 0.33 eV too low (21%), and its energies to free an H atom 0.48 eV too high (18%). Some of the measured barriers count from H₂ dissolved in the oxide, which could move that first error by 0.1 eV (6%) either way. Those are all in Si, SiGe, SiC or SiO₂, and no other material's, passivant's or step's energy was checked. r²SCAN's anharmonic X–H stretches were on average 2.6% from 12 measured ones, some of them on free surfaces. That failed our check, as it did no better between like cases than predicting no change. Against 10 measured levels of dangling bonds at Si and SiC under SiO₂, HSE06 was 0.58 eV off on average (28% of the gap). That failed our check, as it did no better between like cases than predicting no change. On Si its +1/0 levels were on average 0.31 eV too low (28%), and its 0/−1 levels 0.13 eV too high (12%). On SiC those of a C adatom over a second-layer C, which may not be the measured centre, were 2.01 eV too high (62%). Against 46 measured levels of main-group defects in bulk crystals, placed in the middle of such stacks' channels, HSE06 gave a value for 43, and was 0.13 eV off on average (7% of the gap). That missed our marks, but beat predicting no change between like cases. Against 24 measured levels of transition metals placed likewise, HSE06 was 0.18 eV off on average (13% of the gap). That passed our check. Against 9 measured levels in insulators, which are less surely assigned, HSE06 gave a value for 7, and was 0.54 eV off on average (8% of the insulator's calculated gap), mostly too low. That missed our marks, but beat predicting no change between like cases. Against 36 measured valence offsets at insulators, HSE06 was 0.73 eV off on average (36% of their size), mostly too low. That missed our marks, but beat predicting no change between like cases. HSE06's isotropic hyperfine couplings were a median of 22% from 9 measured ones. That missed our marks, but beat predicting no change between like cases. A 4×4 k-mesh moved r²SCAN's formation energies of seven defects by up to 0.03 eV (about 1%) in a stack on Si that is 12 Å wide, and a Si vacancy's by 0.18 eV (about 5%) in one of 11 Å. The search for forms had one round unless the method says two, and it can miss a lower one, above all in a glass. After one round, a harder search put some charge over 0.1 eV lower in r²SCAN in 18 of 70 random defects, by 0.55 eV on average (19% of those formation energies) and up to 1.3. After two, a third round did so in 8 of 50 others, by 0.47 eV on average (23% of those formation energies) and up to 1.0. A state with fewer than two unpaired electrons had our DFT code's light search for lower electronic states, and its standard one lowered none of 180 such states. In 139 defects, VASP's r²SCAN levels on the same structures differed by 0.02 eV on average (0.8% of the first layer's HSE06 gap). In 73 cases drawn at random, a wider search from another seed found a passivated form over 0.1 eV lower in r²SCAN for 21, by up to 3.44 eV (74% of its binding energy). In 69 cases, VASP's r²SCAN binding energy on the same structures differed by 0.03 eV on average (0.5%).", "notes": ["Bare: At a level outside the gap of Si, one of the two charges would in time give its carrier to those bands. It stays at the defect here, since this thin cell's gap is wider or its own atoms hold it."], "conventions": "Edges, levels and orbitals count from each functional's own valence edge of Si, where that layer comes nearest to the bare defect. A built-in field makes that edge vary with depth, which moves any energy that changes the charge. A binding energy is what it takes to remove the passivant, and a reaction energy is negative where passivation gives energy off. A solid element has its r²SCAN structure, a dense k-mesh, and no spin unless it's Cr, Mn, Fe, Co or Ni. An energy at an edge or at mid-gap has the Fermi level there in Si, and each defect in its lowest held charge. Atoms keep their numbers in the clean stack, added ones follow those, and z runs across the layers. Each near atom is at its periodic image nearest the defect, so a bond may cross the cell's edge. An IAO charge is an atom's charge in our DFT code's intrinsic atomic orbitals.", "band_edges_eV": {"HSE06": {"Si": {"valence": 0.0, "conduction": 1.13}, "amorphous Si₄O₅N₂": {"valence": -2.5, "conduction": 3.51}}, "HISS": {"Si": {"valence": 0.0, "conduction": 1.41}, "amorphous Si₄O₅N₂": {"valence": -2.82, "conduction": 4.04}}, "TASK": {"Si": {"valence": 0.0, "conduction": 1.0}, "amorphous Si₄O₅N₂": {"valence": -2.38, "conduction": 4.25}}, "r²SCAN": {"Si": {"valence": 0.0, "conduction": 0.76}, "amorphous Si₄O₅N₂": {"valence": -2.1, "conduction": 2.94}}, "G₀W₀ from HSE06, in the bulk crystal, on HSE06's scale, with no like correction to the defect's levels": {"known_error": "G₀W₀'s edges aren't shown to be better than the hybrids'. It has no vertex terms or vibrations, its gap of Si is 1.41 eV, or 26% over the 1.12 measured at room temperature, and a start from r²SCAN made seven crystals' gaps 6 to 15% narrower.", "Si": {"valence": -0.55, "conduction": 0.86}}}, "reaction_energy_at_mid-gap_eV": {"exchanging atoms with α-rhombohedral B and Si": {"HSE06": 0.48, "HISS": 0.57, "r²SCAN": 0.48}}, "effect on the gap of Si": {"bare, it has a deep level in the gap; with the passivant, it has a deep level in the gap": ["HSE06", "TASK"], "bare, it is neutral across the gap; with the passivant, it has a deep level in the gap": ["HISS", "r²SCAN"]}, "lowest_held_charges_as_the_Fermi_level_rises_through_that_gap": {"bare": {"HSE06": ["0", "−1"], "HISS": ["0"], "TASK": ["0", "−1"], "r²SCAN": ["0"]}, "passivated": {"HSE06": ["0", "−1"], "HISS": ["0", "−1"], "TASK": ["0", "−1"], "r²SCAN": ["0", "−1"]}}, "charge_transition_levels_eV": {"bare": {"+1/0": {"HSE06": -0.16, "HISS": -0.07, "TASK": -0.35}, "0/−1": {"HSE06": 1.08, "HISS": 1.42, "TASK": 0.94, "r²SCAN": 0.83}}, "passivated": {"0/−1": {"HSE06": 0.75, "HISS": 1.0, "TASK": 0.53, "r²SCAN": 0.42}}}, "agreement_of_the_functionals": {"all_give_the_reaction_with_the_elements_one_sign": true}, "bare_at_mid-gap_in_HSE06": [{"charge": "0", "net_spin_moment_mu_B": 1, "atoms": [{"atom": "Si112", "bonds_angstrom": {"Si103": 2.292, "Si104": 2.311, "Si118": 2.33}, "bond_angles_degrees": [116.6, 119.2, 124.2], "iao_charge": -0.13, "iao_charge_in_the_clean_stack": -0.01}], "largest_move_of_a_host_atom_angstrom": {"within 5 Å": 0.31, "beyond": 0.02}, "hirshfeld_spins": {"Si112": 0.58}, "hyperfine_couplings_MHz": [{"atom": "Si112", "isotope": "Si-29", "isotropic": -100.7, "principal_values": [-250.7, -26.3, -25.3]}, {"atom": "Si94", "isotope": "Si-29", "isotropic": -36.2, "principal_values": [-42.1, -33.6, -32.9]}, {"atom": "Si118", "isotope": "Si-29", "isotropic": 35.6, "principal_values": [32.3, 34.5, 40.0]}, {"atom": "Si93", "isotope": "Si-29", "isotropic": -33.9, "principal_values": [-39.4, -31.3, -30.8]}], "localised_orbitals": [{"eV": -0.19, "spin": "up", "filling": 1.0, "share_on_the_near_atoms": 0.6, "largest_shares": {"Si112": 0.35}}, {"eV": 1.33, "spin": "down", "filling": 0.0, "share_on_the_near_atoms": 0.54, "largest_shares": {"Si112": 0.3}}], "included_correction_for_periodic_images_eV": 0.0}], "passivated_in_HSE06": [{"charge": "0", "net_spin_moment_mu_B": 0, "atoms": [{"atom": "B237", "bonds_angstrom": {"Si103": 2.044, "Si104": 2.073, "Si118": 2.104}, "bond_angles_degrees": [116.8, 118.5, 124.7], "iao_charge": -0.43}], "new_bonds_angstrom": {"Si103–B237": 2.04, "Si104–B237": 2.07, "Si118–B237": 2.1}, "largest_move_of_a_host_atom_angstrom": {"within 5 Å": 0.28, "beyond": 0.08}, "localised_orbitals": [{"eV": 0.93, "spin": "both", "filling": 0.0, "share_on_the_near_atoms": 0.78, "largest_shares": {"B237": 0.47}}], "included_correction_for_periodic_images_eV": 0.0, "near_atoms_angstrom": {"B237": [0.0, 0.0, 0.0], "Si103": [-1.73, -0.09, -1.08], "Si104": [1.77, 0.06, -1.08], "Si118": [0.1, 0.07, 2.1], "N139": [1.8, 0.03, 2.48], "N134": [-0.69, 1.61, 2.73], "N129": [-0.56, -1.42, 2.87], "Si117": [-3.6, 0.08, 0.41], "Si93": [-1.87, 1.82, -2.55], "O213": [-3.11, 1.25, 1.48], "Si94": [1.92, -1.91, -2.48], "Si97": [1.88, 1.92, -2.57], "Si91": [-1.86, -1.95, -2.6], "Si113": [3.78, 0.09, 0.25], "O224": [-0.35, -3.6, 1.13], "Si160": [2.68, -1.48, 2.47], "Si169": [0.07, -3.05, 2.58]}}, {"charge": "−1", "net_spin_moment_mu_B": 1, "atoms": [{"atom": "B237", "bonds_angstrom": {"Si103": 2.009, "Si118": 2.014, "Si104": 2.026}, "bond_angles_degrees": [115.6, 119.6, 124.8], "iao_charge": -0.79}], "new_bonds_angstrom": {"Si103–B237": 2.01, "Si104–B237": 2.03, "Si118–B237": 2.01}, "largest_move_of_a_host_atom_angstrom": {"within 5 Å": 0.33, "beyond": 0.08}, "hirshfeld_spins": {"B237": 0.46, "Si118": 0.09, "Si104": 0.07, "Si103": 0.07}, "hyperfine_couplings_MHz": [{"atom": "B237", "isotope": "B-11", "isotropic": 39.8, "principal_values": [9.3, 10.0, 100.2]}, {"atom": "Si94", "isotope": "Si-29", "isotropic": -59.4, "principal_values": [-65.9, -56.6, -55.6]}, {"atom": "Si93", "isotope": "Si-29", "isotropic": -52.8, "principal_values": [-58.8, -50.2, -49.3]}, {"atom": "Si118", "isotope": "Si-29", "isotropic": 50.9, "principal_values": [44.7, 52.0, 56.1]}], "localised_orbitals": [{"eV": 0.64, "spin": "up", "filling": 1.0, "share_on_the_near_atoms": 0.8, "largest_shares": {"B237": 0.47}}], "included_correction_for_periodic_images_eV": 0.08}], "charges_tried_and_not_held_with_the_passivant": {"HSE06": {"−2": "an electron lay in the stack's own empty states, wholly or in part"}, "r²SCAN": {"+2": "a hole lay in the stack's own filled states, wholly or in part", "−2": "an electron lay in the stack's own empty states, wholly or in part"}}, "run_times": ["r²SCAN relaxation in our DFT code, 7 runs (235 to 236 atoms): 60 to 210 s each on 16 vCPUs (AMD EPYC).", "search of the defect's forms with the learned potential PET-MAD, 2 runs (235 atoms): 195 to 318 s each on 16 vCPUs (Intel Xeon).", "r²SCAN single point with a search for lower states in our DFT code, 7 runs (235 to 236 atoms): 84 to 299 s each on 16 vCPUs (AMD EPYC).", "r²SCAN rough single points on the proposed forms in our DFT code, 2 runs (235 atoms): 49 to 95 s each on 16 vCPUs (AMD EPYC).", "HSE06 relaxation in our DFT code (236 atoms): 245 s on 16 vCPUs (AMD EPYC).", "HSE06 single point with a search for lower states in our DFT code, 4 runs (235 to 236 atoms): 29 to 34 s each on one H200.", "HSE06 relaxation in our DFT code, 3 runs (235 atoms): 13 to 20 s each on one H200.", "HISS single point with a search for lower states in our DFT code, 3 runs (235 to 236 atoms): 48 to 75 s each on one H200.", "HISS single point with a search for lower states in our DFT code, 3 runs (235 atoms): 44 to 53 s each on one H100.", "TASK single point with a search for lower states in our DFT code, 4 runs (235 to 236 atoms): 90 to 273 s each on 16 vCPUs (AMD EPYC).", "r²SCAN relaxation in our DFT code, 10 runs (235 atoms): 11 to 28 s each on one H100.", "r²SCAN single point with a search for lower states in our DFT code, 5 runs (235 atoms): 12 to 21 s each on one H100.", "HSE06 relaxation in our DFT code, 3 runs (235 atoms): 17 to 26 s each on one H100.", "HSE06 single point with a search for lower states in our DFT code, 3 runs (235 atoms): 37 to 42 s each on one H100.", "TASK single point with a search for lower states in our DFT code, 2 runs (235 atoms): 11 to 14 s each on one H100."]}